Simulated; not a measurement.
{"formula": "C7H6N4O2", "space_group": "P2_1/c", "property": "spin–orbit splittings at the band edges", "method": {"name": "r²SCAN with spin–orbit coupling", "program": "dft", "known_error": "In our tests on 11 semiconductors with no atom heavier than tellurium, r²SCAN's split-off energies were typically 5% under the measured ones (in Carrier and Wei, arXiv:cond-mat/0403409), while its gaps are usually too narrow, and its spin splittings have had only one test against measurement (Sakano et al., arXiv:1205.3005)."}, "notes": ["The bands, and so the gap, were made self-consistent with spin–orbit coupling, with no atom moved.", "The crystal has an inversion, which with time reversal keeps every level twofold, so no band's spins are split.", "Coordinates of k are in the reciprocal axes of the conventional cell.", "The remaining notes are on the crystal's structure and ground state.", "In a crystal of molecules, the gap in r²SCAN+rVV10 was typically 35 to 45% narrower than by G₀W₀ in our tests."], "structure": {"cell": {"a": 4.726, "b": 9.4, "c": 15.315, "beta": 92.56}, "sites": [["C", "4e", 0.0405, 0.2268, 0.2373], ["C", "4e", 0.0693, 0.1332, 0.1672], ["C", "4e", 0.2931, 0.7417, 0.4079], ["C", "4e", 0.3174, 0.1483, 0.5118], ["C", "4e", 0.3231, 0.6646, 0.8373], ["C", "4e", 0.4343, 0.6617, 0.5589], ["C", "4e", 0.4575, 0.0543, 0.6582], ["H", "4e", 0.1293, 0.5154, 0.0744], ["H", "4e", 0.1761, 0.2173, 0.296], ["H", "4e", 0.2281, 0.0501, 0.1718], ["H", "4e", 0.2577, 0.5908, 0.5439], ["H", "4e", 0.3714, 0.1017, 0.9273], ["H", "4e", 0.3885, 0.7272, 0.6153], ["O", "4e", 0.157, 0.1391, 0.4464], ["O", "4e", 0.4171, 0.5337, 0.2146], ["N", "4e", 0.0951, 0.6404, 0.4053], ["N", "4e", 0.155, 0.6726, 0.7652], ["N", "4e", 0.2907, 0.0582, 0.5816], ["N", "4e", 0.4692, 0.747, 0.9824]], "relaxed_in": "r²SCAN+rVV10", "starting_structure": "a measured one from the Crystallography Open Database"}, "values": {"r²SCAN_gap_without_the_coupling_eV": 2.49, "r²SCAN_gap_with_the_coupling_eV": 2.49, "valence_top_at": "zone-boundary point k = (0.5, 0, 0)", "conduction_bottom_at": "zone-boundary point k = (0.5, 0, 0)", "valence_spin_splitting_meV": 0, "valence_spin_splitting_coefficient_α_eV_Å": 0, "conduction_spin_splitting_meV": 0, "conduction_spin_splitting_coefficient_α_eV_Å": 0}, "ground_state": {"method": "r²SCAN+rVV10", "program": "dft", "energy_above_hull_meV_per_atom": 180, "magnetic_order": "none"}, "notes_on_the_results": {"notes": ["Without the coupling, neither edge is a threefold level that lies clear of the other bands, so no split-off energy is given.", "The remaining notes are on the crystal's structure and ground state.", "Its volume ends 6% smaller than in the measured structure from which it began. The calculation leaves out thermal and zero-point expansion."]}, "run_times": {"this_property": ["r²SCAN single point, 2 runs (76 atoms): 16 s (16 k-points) and 20 s (60 k-points) on 16 vCPUs (Intel Xeon).", "r²SCAN single point with band energies, 2 runs (76 atoms, 16 k-points): 21 s (bands at 31 k-points) and 59 s (bands at 56 k-points) on 16 vCPUs (Intel Xeon).", "r²SCAN+SOC single point with band energies (76 atoms, 16 k-points, with a search for the band edges over many further k-points): 54 s on 16 vCPUs (Intel Xeon).", "Together these used 45 vCPU-minutes."]}}